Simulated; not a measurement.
{"formula": "Cs2ZnTe2", "space_group": "Ibam", "property": "band gap", "method": {"name": "HSE06, without phonons or spin–orbit coupling, but for the values that name the coupling", "program": "dft", "known_error": "In our tests on 150 semiconductors to which it gave 1 to 4 eV, HSE06 missed the measured gap by 0.3 eV on average, and was up to about 1 eV too narrow in ionic ones."}, "notes": ["HSE06's band edges were sought on its k-mesh, at points where the ground state's bands lie at or near their edges, and where its own levels pointed to a narrower gap. So a place that symmetry doesn't fix is usually taken from those bands, and is only rough.", "The change that spin–orbit coupling makes to the gap is from HSE06 made self-consistent with it.", "In our tests on 16 gaps under 4 eV, HSE06 with the coupling was 0.2 eV narrower than measured on average, and it can be 1 eV narrower in an ionic crystal.", "Coordinates of k are in the reciprocal axes of the conventional cell."], "structure": {"cell": {"a": 7.78, "b": 15.141, "c": 7.114}, "sites": [["Cs", "8j", 0.1755, 0.3558, 0], ["Zn", "4a", 0, 0, 0.25], ["Te", "8j", 0.1779, 0.0983, 0]], "relaxed_in": "r²SCAN+rVV10", "starting_structure": "a calculated one, made by putting other elements into a structure from the Materials Project or the Crystallography Open Database and relaxing it with the learned potential PET-OMat"}, "values": {"band_gap_eV": 3.03, "gap_type": "indirect", "valence_top_at": "near k = (0, 1, 0.25)", "conduction_bottom_at": "Γ", "least_direct_gap_eV": 3.11, "least_direct_gap_at": "Γ", "band_gap_with_spin_orbit_eV": 2.83, "least_direct_gap_with_spin_orbit_eV": 2.86}, "ground_state": {"method": "r²SCAN+rVV10", "program": "dft", "energy_above_hull_meV_per_atom": 0, "band_gap_eV": 2.6, "band_gap_with_spin_orbit_eV": 2.42, "magnetic_order": "none"}, "run_times": {"this_property": ["HSE06 single point with band energies, 2 runs (10 atoms): 14 s (16 k-points, bands at 3 k-points) and 17 s (32 k-points, bands at 7 k-points) on 16 vCPUs (AMD EPYC).", "HSE06+SOC single point with band energies (10 atoms, 16 k-points, bands at 3 k-points): 1.7 min on 32 vCPUs (Intel Xeon).", "Together these used 63 vCPU-minutes."]}}